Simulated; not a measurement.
{"film": "amorphous In–Ga oxide (In:Ga = 2:1)", "defect": "an oxygen vacancy", "method": "Plane-wave PAW DFT in VASP 6.6.1, with the potentials In_d, Ga_d_GW, Zn, O and H, at 450 eV, in a periodic amorphous cell of about 72 metal atoms, made self-consistent at the one k-point (¼, ¼, ¼). Each run begins with a rough one in PBEsol, which in a charged cell gives a BRMIX warning, as it starts from neutral atoms. Every run is a single point at a structure that r²SCAN relaxed in our DFT code, in a cell that a learned potential had quenched. A defect's structure is a minimum from a search about one site. It needn't be the lowest there, nor its charge the stable one. The cell has one defect for about 100 O, and a uniform background cancels any charge. Its O are matched to the perfect film's by the least movement, which also names any vacant site, and a distance from the defect is from the nearest of that site and its H. The O K edge is the absorption of X-rays by one O's 1s electron, in the dipole approximation, as the mean of three polarisations. The cell is made self-consistent, without spin, with a whole 1s electron or half of one taken from that O and from the cell, in the meta-GGA r²SCAN or LAK. With that density held, the empty levels are found at four special k-points. A line's energy is its level, plus the cost in total energy of the whole hole in the same functional, plus one constant for each method, which puts crystalline ZnO's highest peak at 537.6 eV, the median of seven published spectra, which span 1.1 eV. Lines are Gaussians, 1 eV wide at half height, and there are no vibrations or excitations of a second electron. Everything is for 528 to 548 eV. The edge is where the cross-section first reaches 0.25 Mb, the mean energy is weighted by it, and a peak is a maximum that stands out by 3% of the highest. An initial-state shift is the depth of r²SCAN's 1s level with no hole, less the mean in the perfect cell. For that, the levels of the half of the atoms that lie furthest from the defect are aligned with the perfect cell's. The O is the hydroxyl's, or at a vacancy the one within 4 Å whose level the vacancy changes most, up or down. It's compared with the O at the same site of the perfect film. A film's spectrum would be the mean over all its O. In, Ga and Zn count as bonded to O within 2.65, 2.35 and 2.5 Å, and to H within 2.45, 2.2 and 2.25, and H to O within 1.3.", "film's_making": "The film is modelled by 8 cubic, periodic and stoichiometric cells of 180 atoms, with no surface and no hydrogen of their own. A learned potential cooled each from a melt, at 10 K/ps from 1,900 to 700 K, at no pressure. r²SCAN relaxed the cells to zero pressure, though a cube keeps a shear stress of about 1 GPa, and aged them: it put a vacancy (neutral, and +2) or a proton at each O, or a hydride beside each metal atom, relaxed, undid that and relaxed again, and kept any form that was over 0.04 eV lower with no O–O or metal–metal bond. A wider search can still find lower ones. A sputtered or ALD film isn't made so, and its structure may differ.", "known_errors": "At three sites in r²SCAN with a whole hole, a 3×3×3 mesh in place of the four k-points changed the cross-section by 1% on average, and moved the edge and peaks by at most 0.1 eV, though a faint peak can come or go. No larger cell was tried, and no second code has repeated a spectrum.", "lab_check": "Six measured peaks of crystalline β-Ga₂O₃, In₂O₃ and Mg(OH)₂ were compared with our nearest ones. On the scale that we had fixed beforehand, from the highest peaks of ZnO and MgO, r²SCAN's with a whole hole were 1.0 eV off on average, or 30% of the peaks' spacing, which misses our bar of 15%. That matched different peaks of MgO, so after seeing the spectra we set the scale here on ZnO alone. On it the miss is 0.5 eV (15%) with a whole hole in either functional, which is no fresh test. Half a hole does as well on the oxides, but gives no separate first peak in the hydroxide. The heights weren't checked, and we found no measured spectrum of a film like these or of a defect.", "series": "O K edges: oxygen vacancies in amorphous In–Ga oxide (In:Ga = 2:1)", "cell": {"name": "cell 7, site 137", "atoms_with_no_defect": "In48 Ga24 O108", "side_Å": 13.21, "film's_density_g/cm³": 6.44}, "charge": "0", "metals_about_the_vacant_site_in_the_perfect_film": "In4", "atoms_within_4_Å_of_the_defect_or_described_below,_by_their_numbers_in_this_cell,_xyz_in_Å": "the vacant site: 0.00 0.00 0.00; In 11: -1.34 0.94 0.44; In 24: 0.57 -1.02 -1.53; In 27: 1.57 1.68 -0.19; O 123: 1.87 0.25 1.35; In 16: 0.73 -1.60 1.68; O 139: -0.07 2.61 0.72; O 93: 0.64 -2.68 -0.19; O 156: -1.97 -1.96 0.19; O 136: -2.47 0.36 -1.46; O 149: 2.59 0.22 -1.47; O 111: -2.18 -0.08 2.16; O 74: -1.40 -1.90 -2.47; O 100: 0.40 0.02 -3.41; Ga 51: -2.86 -1.49 -1.31; O 126: 1.47 2.63 -2.17; In 20: -1.58 0.55 -3.35; O 178: -0.72 -2.88 2.39; O 112: 0.84 -0.80 3.69; O 151: -3.26 2.04 0.81; O 119: 2.68 -2.29 1.77; O 81: -0.35 1.88 3.45; Ga 68: 3.52 -0.63 1.74", "about_this_form": ["In r²SCAN this form's highest filled level lies over the conduction edge or within 0.3 eV of it, so in a larger cell the band may take its electrons."], "O": "atom 123", "is": "the most changed O within 4 Å", "neighbours_(and_how_many_O_each_metal_has)": "Ga at 1.91 Å (4 O), In at 2.12 Å (5 O), In at 2.21 Å (5 O), In at 2.31 Å (6 O)", "from_the_defect_Å": 2.32, "in_the_perfect_film": "Ga at 1.85 Å (4 O), In at 2.07 Å (6 O), In at 2.18 Å (6 O), In at 2.39 Å (6 O)", "moved_from_there_Å": 0.31, "initial-state_shift_in_r²SCAN_eV": 0.23, "of_which_the_change_from_the_perfect_film_eV": 0.6, "absorption_in_the_perfect_film": {"cross-section_in_Mb_at_every_0.5_eV_from_528_eV": {"r²SCAN, whole hole": "0.00 0.00 0.00 0.00 0.00 0.01 0.03 0.08 0.15 0.29 0.54 0.79 0.91 0.89 0.72 0.59 0.63 0.76 0.80 0.88 0.91 0.89 0.90 0.82 0.70 0.63 0.57 0.49 0.43 0.40 0.38 0.37 0.35 0.34 0.32 0.29 0.28 0.32 0.31 0.28 0.30", "r²SCAN, half a hole": "0.00 0.00 0.00 0.00 0.01 0.03 0.07 0.11 0.19 0.33 0.52 0.71 0.86 0.83 0.67 0.59 0.67 0.75 0.86 1.01 1.03 1.05 1.05 1.01 0.95 0.86 0.74 0.66 0.61 0.53 0.49 0.48 0.46 0.42 0.36 0.34 0.38 0.36 0.32 0.32 0.34", "LAK, whole hole": "0.00 0.00 0.00 0.00 0.00 0.01 0.03 0.08 0.15 0.29 0.52 0.76 0.89 0.87 0.71 0.60 0.64 0.73 0.76 0.81 0.83 0.82 0.86 0.80 0.69 0.61 0.54 0.48 0.43 0.41 0.39 0.37 0.35 0.33 0.31 0.28 0.28 0.32 0.30 0.28 0.30"}, "peaks_in_eV_(and_Mb)": {"r²SCAN, whole hole": "534.2 (0.92), 537.8 (0.91), 546.6 (0.32)", "r²SCAN, half a hole": "534.2 (0.87), 538.8 (1.06), 546.1 (0.38)", "LAK, whole hole": "534.2 (0.91), 539.0 (0.86), 546.6 (0.32)"}, "edge_eV": {"r²SCAN, whole hole": 532.38, "r²SCAN, half a hole": 532.23, "LAK, whole hole": 532.38}, "mean_energy_eV": {"r²SCAN, whole hole": 538.75, "r²SCAN, half a hole": 539.06, "LAK, whole hole": 538.76}}, "absorption_with_the_defect": {"cross-section_in_Mb_at_every_0.5_eV_from_528_eV": {"r²SCAN, whole hole": "0.00 0.00 0.00 0.00 0.00 0.01 0.07 0.22 0.42 0.53 0.55 0.65 0.85 0.98 0.88 0.74 0.66 0.67 0.64 0.67 0.70 0.68 0.72 0.76 0.76 0.73 0.66 0.53 0.42 0.38 0.37 0.38 0.39 0.38 0.34 0.30 0.28 0.30 0.30 0.32 0.34", "r²SCAN, half a hole": "0.00 0.00 0.00 0.00 0.02 0.07 0.15 0.31 0.50 0.56 0.54 0.62 0.81 0.96 0.96 0.85 0.79 0.73 0.72 0.77 0.75 0.80 0.88 0.94 0.96 0.96 0.86 0.67 0.55 0.49 0.45 0.47 0.48 0.45 0.39 0.36 0.37 0.35 0.35 0.37 0.38", "LAK, whole hole": "0.00 0.00 0.00 0.00 0.00 0.02 0.09 0.24 0.42 0.50 0.53 0.63 0.85 0.95 0.84 0.72 0.65 0.65 0.61 0.63 0.65 0.62 0.67 0.73 0.74 0.72 0.64 0.53 0.42 0.38 0.38 0.38 0.38 0.37 0.33 0.29 0.28 0.30 0.30 0.32 0.34"}, "peaks_in_eV_(and_Mb)": {"r²SCAN, whole hole": "534.5 (0.98), 539.7 (0.77)", "r²SCAN, half a hole": "534.7 (0.98), 540.2 (0.96), 543.9 (0.48)", "LAK, whole hole": "534.4 (0.95), 537.8 (0.66), 539.9 (0.74)"}, "edge_eV": {"r²SCAN, whole hole": 531.58, "r²SCAN, half a hole": 531.34, "LAK, whole hole": 531.52}, "mean_energy_eV": {"r²SCAN, whole hole": 538.58, "r²SCAN, half a hole": 538.76, "LAK, whole hole": 538.59}}, "change_from_the_perfect_film_eV": {"edge": {"r²SCAN, whole hole": -0.81, "r²SCAN, half a hole": -0.89, "LAK, whole hole": -0.86}, "mean energy": {"r²SCAN, whole hole": -0.17, "r²SCAN, half a hole": -0.3, "LAK, whole hole": -0.17}}, "run_times": ["r²SCAN ground state, with core levels and field gradients, in VASP, 2 runs (179 to 180 atoms): 698 to 745 s each on 16 vCPUs (AMD EPYC).", "r²SCAN single point with a core hole, and its absorption at that density, in VASP, 2 runs (179 to 180 atoms): 2,783 to 3,289 s each on 16 vCPUs (AMD EPYC).", "r²SCAN single point with half a core hole, and its absorption at that density, in VASP, 2 runs (179 to 180 atoms): 2,508 to 2,710 s each on 16 vCPUs (AMD EPYC, Intel Xeon).", "LAK single point with a core hole, and its absorption at that density, in VASP, 2 runs (179 to 180 atoms): 2,095 to 2,923 s each on 16 vCPUs (AMD EPYC, Intel Xeon).", "LAK ground state, with core levels and field gradients, in VASP, 2 runs (179 to 180 atoms): 754 to 876 s each on 16 vCPUs (AMD EPYC)."]}